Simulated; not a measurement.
{"formula": "Ag2HgGeS4", "space_group": "Pc", "property": "vacancy", "of": {"defect": "Hg vacancy", "charge": 0}, "method": {"name": "r²SCAN supercell, relaxed in a fixed cell", "program": "dft", "known_error": "In 25 pure metals the vacancy's energy was 0.3 eV from the measured one on average and up to 1.1 eV off, and five vacancies other than O's in compounds with a gap were 0.2 to 1.1 eV too low; no alloy or metallic compound was checked, and of magnetic compounds only two oxides, whose O vacancies were 0.3 and 0.9 eV too high."}, "notes": ["It is in a supercell of 64 atoms that repeats every 12.5 Å.", "In the compound the chemical potential of Hg is at most its element's, and wherever it is lower, the vacancy costs less by as much.", "This functional tends to spread holes that may really be localised, with a distortion and a deep level, and no starting structure was made to localise a single one.", "Only the neutral defect was calculated, though in a crystal with a gap a charged one may cost less.", "The values leave out spin–orbit coupling.", "The remaining notes are on the crystal's structure and ground state.", "r²SCAN puts Cu's and Ag's filled d levels too high, so such a compound's gap is typically 0.6 to 1.1 eV too narrow, and can close."], "caution": "Some of these results are doubtful; see the notes after them.", "structure": {"cell": {"a": 6.661, "b": 6.928, "c": 10.405, "beta": 129.46}, "sites": [["Ag", "2a", 0, 0.1512, 0], ["Ag", "2a", 0.2283, 0.317, 0.7537], ["Hg", "2a", 0.7211, 0.3116, 0.2383], ["Ge", "2a", 0.491, 0.1822, 0.4975], ["S", "2a", 0.1596, 0.1835, 0.5001], ["S", "2a", 0.3676, 0.3322, 0.267], ["S", "2a", 0.6081, 0.1179, 0.9922], ["S", "2a", 0.8278, 0.3295, 0.7285]], "relaxed_in": "r²SCAN", "starting_structure": "a calculated one from the Materials Project"}, "values": {"formation_energy_with_its_atom_put_in_its_element_eV": 1.94, "the_same_with_no_atom_moved_eV": 2.5, "element_as": "solid Hg (space group R-3m)", "change_of_net_moment_muB": 0.0}, "ground_state": {"method": "r²SCAN", "program": "dft", "energy_above_hull_meV_per_atom": 0, "magnetic_order": "none"}, "notes_on_the_results": {"notes": ["Relaxing moves the nearest atoms: 4 S by 0.14 to 0.28 Å inwards. The only distance that shortens by 0.4 Å or more, to under 3.6 Å, is Ag–Ag, from 3.83 to 3.41 Å.", "The crystal's gap in r²SCAN is 0.87 eV, and the vacancy leaves 2.0 holes in the valence band or near it. Electrons or holes crowd the band of so small a cell, and an estimate of that, 0.17 eV, has been taken off the energy. Even so, the vacancy's energy can lie 0.5 eV from a lone one's.", "A learned potential (PET-OMat) gave DFT its first guess, and found no other low minimum by pushing the atoms around this vacancy. From the undistorted crystal, DFT reached the same energy. Four further starting structures for DFT had a new bond between two of the vacancy's anions. Those gave no clearly lower form. Also relaxed: the same site from a starting structure with bonded anions, 0.30 eV higher (its largest move is S's 1.06 Å and its shortest new contact is S–S at 2.09 Å); the same site from a starting structure with bonded anions, 0.50 eV higher (its largest move is Ag's 4.18 Å and its shortest new contact is S–S at 2.11 Å); the same site from a starting structure with bonded anions, 0.87 eV higher (its largest move is S's 1.50 Å, its shortest new contact is S–S at 2.09 Å and its highest filled level lies about 0.3 eV above the valence band). A hybrid might put the form with bonded anions lowest, since a functional without exact exchange favours holes that are spread out. HSE with 34.5% exact exchange and spin–orbit coupling puts the Te–Te pair of CdTe's Cd vacancy 0.52 eV under the tetrahedral form (Kavanagh et al., arXiv:2103.00984)."]}, "run_times": {"this_property": ["The learned potential PET-OMat, relaxations of a supercell with a vacancy (63 atoms, 1 defect position): 57 s on 16 vCPUs (AMD EPYC).", "r²SCAN relaxation in a fixed cell, 7 runs (2×2×2 k-mesh): from 37 s (64 atoms, 5 steps) to 4.2 min (63 atoms, 31 steps) on 16 vCPUs (Intel Xeon), summing to 12 min.", "r²SCAN single point, 14 runs (63 atoms): from 30 s (2×2×2 k-mesh, spin-polarised) to 2.0 min (3×3×3 k-mesh) on 16 vCPUs, summing to 15 min.", "r²SCAN single point, 2 runs (16 atoms): 22 s (32 k-points) and 30 s (108 k-points) on 4 vCPUs.", "Together these used 7.7 vCPU-hours.", "Its runs, timed or not, include those on the perfect crystal, but not any shared ones behind its element's energy."]}}